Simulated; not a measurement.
{"material": "ScIr₂ on ZnTe(110)", "family": "metallic compounds on III–V and II–VI semiconductors", "design": {"semiconductor": "ZnTe", "face": "(110)", "contact": "ScIr2"}, "name": "ScIr₂ on ZnTe(110)", "semiconductor": "ZnTe", "semiconductor_face": "(110)", "contact": "ScIr2", "contact_structure": "relaxed from COD 2310175", "contact_space_group": "Fd-3m", "spin": "none, so any magnetic order is left out", "terminating_element": null, "segregated_element": null, "method": "Periodic cells of alternating semiconductor and contact, each with two interfaces and its own orientation of the contact, which takes the strain. The learned potential PET-MAD chose each cell's endings and arrangement. Our DFT code then relaxed all but the semiconductor's middle in r²SCAN (PAW, 480 eV). A barrier joins r²SCAN's Fermi level to the bulk's HSE06 band edges through the electrostatic potential in that middle, with spin–orbit coupling in the valence edge. It and the interface energy are means of the cell's two interfaces. The interface energy is against the bulk semiconductor and the strained contact, whose strain energy is the learned potential's, at the chemical potentials given, which are in the middle of any range that is left free, and against the pure element for any added atoms. That with no reservoir has each cell at the potentials that favour it least, of those that the two crystals allow. A relaxation has settled once its forces are under 0.12 eV/Å and the next step promises under 0.03 eV, or once they are under 0.35 eV/Å and two steps have gained under 0.03 eV.", "check_against_measurements": {"summary": "This method failed its comparison with measurements on such contacts. Against 47 published barriers of cleanly laid contacts on III–V crystals, nearly all pure metals and two on an antimony-covered face, it was 0.30 eV off (root mean square), and 0.19 eV too low on average. The difference between two contacts on one crystal was 0.22 eV off, which is worse than the 0.17 eV of predicting none, though the difference between two semiconductors under one metal did beat that. These compounds, the ordered alloys and interface energies are unchecked. So these values are this method's, and aren't known to be a real contact's.", "properties": {}}, "notes": ["every interface is clean and at 0 K; the search lets the outer 3 to 4 Å of each crystal mix, which for a reactive metal can take up most or all of the contact, as that may be only 11 Å thick", "the search is short and can miss the lowest arrangement, and the barriers have no image lowering or band bending", "the k-mesh is shifted to leave out the zone's centre, so states at a band's very edge aren't sampled; a negative barrier means that the Fermi level lies in the band, and its size is rough", "VASP supplied the band edges' small steps from the k-mesh to the true extrema, and the spin–orbit shift", "the comparison with measurements above has no II–VI crystal; in a separate one, electron barriers on ZnS, ZnTe and CdTe were nearly 0.4 eV too low"], "caution": "Some of these results are doubtful; see the notes after them.", "electron_barrier_eV": 0.79, "hole_barrier_eV": 1.17, "hse06_band_gap_eV": 1.96, "interface_energy_J_per_m2": 0.55, "interface_energy_with_no_reservoir_J_per_m2": 1.29, "values_are": "means over the cells", "cells_without_a_result": 0, "barrier_standard_error_eV": 0.17, "barrier_standard_error_is": "from the difference between a cell's two interfaces", "chemical_potentials_against_the_elements_eV": {"Zn": -0.57, "Te": -0.57, "Sc": -1.24, "Ir": -0.62}, "cells": [{"contact_face": "(110)", "contact_strains_percent": [1.8, 1.8], "area_angstrom2": 79.3, "formula": "Ir42Sc26Te39Zn37", "electron_barrier_eV": 0.79, "hole_barrier_eV": 1.17, "interface_energy_J_per_m2": 0.55, "rough_electron_barriers_at_the_semiconductors_upper_and_lower_faces_from_the_field_in_its_middle_eV": [0.95, 0.62], "k_mesh": [4, 4, 1], "largest_force_eV_per_angstrom": 0.093, "relaxation_settled": true, "thickest_mixed_layer_angstrom": 1.9, "contact_atoms": 68, "contact_atoms_over_3.6_angstrom_from_the_semiconductors": 40, "structure_from_the_learned_potential": {"lattice_angstrom": [[4.324, 6.115, 0.0], [-8.647, 6.115, 0.0], [-0.273, 2.155, 42.378]], "species": ["Ir", "Ir", "Sc", "Sc", "Sc", "Sc", "Ir", "Ir", "Ir", "Ir", "Ir", "Ir", "Sc", "Sc", "Ir", "Sc", "Sc", "Zn", "Ir", "Ir", "Zn", "Te", "Te", "Sc", "Te", "Te", "Te", "Te", "Zn", "Zn", "Zn", "Te", "Zn", "Zn", "Zn", "Te", "Te", "Te", "Te", "Te", "Zn", "Zn", "Zn", "Te", "Te", "Te", "Zn", "Zn", "Zn", "Te", "Te", "Te", "Zn", "Zn", "Zn", "Te", "Te", "Te", "Zn", "Zn", "Zn", "Te", "Te", "Te", "Zn", "Zn", "Zn", "Te", "Te", "Te", "Zn", "Zn", "Zn", "Zn", "Te", "Zn", "Zn", "Te", "Te", "Te", "Zn", "Zn", "Te", "Zn", "Te", "Zn", "Zn", "Te", "Zn", "Te", "Te", "Te", "Sc", "Te", "Te", "Zn", "Zn", "Ir", "Sc", "Ir", "Ir", "Sc", "Sc", "Sc", "Ir", "Ir", "Ir", "Ir", "Ir", "Ir", "Sc", "Sc", "Sc", "Ir", "Ir", "Sc", "Ir", "Ir", "Ir", "Ir", "Ir", "Ir", "Sc", "Sc", "Sc", "Sc", "Ir", "Ir", "Ir", "Ir", "Ir", "Ir", "Ir", "Ir", "Sc", "Sc", "Sc", "Sc", "Ir", "Ir", "Ir", "Ir", "Ir", "Ir"], "cartesian_positions_angstrom": [[-0.194, 5.891, -16.374], [-4.45, 9.061, -16.403], [-3.944, 3.112, -16.484], [-5.069, 6.204, -16.455], [-0.756, 3.02, -16.415], [-8.236, 6.228, -16.421], [-2.143, 7.722, -16.37], [2.215, 4.704, -16.46], [-6.742, 8.59, -15.081], [1.877, 6.887, -15.06], [-2.45, 10.007, -14.948], [-2.305, 5.469, -14.83], [-3.89, 7.702, -14.003], [-0.63, 7.652, -14.022], [-0.209, 1.545, -13.998], [0.392, 4.509, -14.023], [-5.046, 10.876, -14.025], [-4.55, 4.611, -13.891], [-6.584, 6.211, -13.93], [-2.375, 3.147, -13.861], [-2.575, 10.306, -12.403], [1.938, 6.836, -12.338], [-6.217, 8.541, -12.343], [-2.379, 4.964, -12.011], [-2.157, 7.728, -11.529], [-0.11, 4.59, -9.919], [-4.265, 10.904, -9.881], [-4.322, 4.645, -9.768], [2.233, 3.241, -9.733], [-2.23, 9.326, -9.43], [-2.203, 3.257, -9.174], [-6.466, 7.716, -7.649], [-0.069, 6.024, -7.619], [-8.555, 6.096, -7.577], [-4.333, 6.151, -7.538], [-2.158, 7.619, -7.491], [2.146, 7.488, -7.489], [-4.324, 4.586, -5.405], [-4.324, 10.701, -5.405], [0.0, 4.586, -5.405], [-2.162, 9.172, -5.405], [-6.486, 9.172, -5.405], [-2.162, 3.057, -5.405], [-2.162, 7.643, -3.243], [-6.486, 7.643, -3.243], [-2.162, 1.529, -3.243], [-4.324, 6.115, -3.243], [-8.647, 6.115, -3.243], [0.0, 6.115, -3.243], [-4.324, 4.586, -1.081], [-4.324, 10.701, -1.081], [0.0, 4.586, -1.081], [-2.162, 9.172, -1.081], [-6.486, 9.172, -1.081], [-2.162, 3.057, -1.081], [-2.162, 7.643, 1.081], [-6.486, 7.643, 1.081], [-2.162, 1.529, 1.081], [-4.324, 6.115, 1.081], [-8.647, 6.115, 1.081], [0.0, 6.115, 1.081], [-4.324, 4.586, 3.243], [-4.324, 10.701, 3.243], [0.0, 4.586, 3.243], [-2.162, 9.172, 3.243], [-6.486, 9.172, 3.243], [-2.162, 3.057, 3.243], [-2.162, 7.643, 5.405], [-6.486, 7.643, 5.405], [-2.162, 1.529, 5.405], [-4.324, 6.115, 5.405], [-8.647, 6.115, 5.405], [0.0, 6.115, 5.405], [2.148, 3.078, 7.509], [-4.326, 10.676, 7.535], [-2.146, 3.083, 7.546], [-2.164, 9.135, 7.587], [-4.337, 4.57, 7.592], [0.012, 4.627, 7.6], [-6.509, 7.59, 9.598], [-4.328, 12.202, 9.666], [0.064, 6.214, 9.732], [-2.2, 7.57, 9.765], [-4.384, 6.018, 9.804], [-2.099, 1.617, 9.776], [2.06, 3.099, 11.598], [-2.174, 3.488, 11.649], [-4.338, 10.586, 11.777], [-2.112, 9.097, 11.895], [0.12, 4.833, 12.014], [-4.455, 4.684, 12.095], [-6.668, 7.639, 13.793], [3.717, 6.373, 13.843], [-2.43, 7.284, 14.253], [-1.945, 2.886, 14.345], [1.668, 4.398, 14.512], [-2.554, 9.913, 15.848], [1.784, 6.803, 15.892], [-4.174, 5.292, 16.025], [-4.742, 11.266, 16.024], [-0.464, 8.309, 15.976], [-0.876, 5.314, 15.991], [-5.199, 8.402, 16.123], [0.193, 2.207, 16.197], [-2.662, 3.139, 17.004], [1.538, 4.509, 17.019], [-6.911, 6.043, 16.984], [-2.704, 7.611, 17.031], [-4.735, 6.558, 18.444], [-0.439, 3.496, 18.489], [-0.948, 9.824, 18.465], [3.274, 6.741, 18.475], [0.117, 6.858, 18.422], [-2.362, 5.358, 18.399], [-6.736, 8.316, 18.413], [-4.206, 9.845, 18.585], [-2.667, 7.689, 19.614], [1.705, 4.558, 19.581], [-2.761, 3.005, 19.569], [-7.05, 5.996, 19.579], [-0.436, 8.102, 20.966], [-4.768, 11.158, 20.99], [0.106, 2.181, 20.943], [-4.19, 5.253, 20.957], [-0.96, 5.243, 20.927], [-5.313, 8.259, 20.986], [-2.403, 9.912, 20.993], [1.891, 6.841, 20.925], [-7.039, 6.114, 22.196], [-2.662, 3.047, 22.16], [-2.67, 7.649, 22.26], [1.583, 4.553, 22.177], [-4.76, 6.594, 23.41], [-0.456, 3.53, 23.483], [0.112, 6.762, 23.465], [-4.2, 9.862, 23.465], [-0.975, 9.807, 23.457], [3.361, 6.773, 23.457], [-6.761, 8.372, 23.465], [-2.425, 5.326, 23.45], [1.635, 4.518, 24.772], [-2.794, 7.558, 24.879], [-6.899, 6.103, 24.834], [-2.754, 3.077, 24.77]]}, "structure_relaxed_in_r2scan": {"lattice_angstrom": [[4.324, 6.115, 0.0], [-8.647, 6.115, 0.0], [-0.365, 2.045, 42.557]], "species": ["Ir", "Ir", "Sc", "Sc", "Sc", "Sc", "Ir", "Ir", "Ir", "Ir", "Ir", "Ir", "Sc", "Sc", "Ir", "Sc", "Sc", "Zn", "Ir", "Ir", "Zn", "Te", "Te", "Sc", "Te", "Te", "Te", "Te", "Zn", "Zn", "Zn", "Te", "Zn", "Zn", "Zn", "Te", "Te", "Te", "Te", "Te", "Zn", "Zn", "Zn", "Te", "Te", "Te", "Zn", "Zn", "Zn", "Te", "Te", "Te", "Zn", "Zn", "Zn", "Te", "Te", "Te", "Zn", "Zn", "Zn", "Te", "Te", "Te", "Zn", "Zn", "Zn", "Te", "Te", "Te", "Zn", "Zn", "Zn", "Zn", "Te", "Zn", "Zn", "Te", "Te", "Te", "Zn", "Zn", "Te", "Zn", "Te", "Zn", "Zn", "Te", "Zn", "Te", "Te", "Te", "Sc", "Te", "Te", "Zn", "Zn", "Ir", "Sc", "Ir", "Ir", "Sc", "Sc", "Sc", "Ir", "Ir", "Ir", "Ir", "Ir", "Ir", "Sc", "Sc", "Sc", "Ir", "Ir", "Sc", "Ir", "Ir", "Ir", "Ir", "Ir", "Ir", "Sc", "Sc", "Sc", "Sc", "Ir", "Ir", "Ir", "Ir", "Ir", "Ir", "Ir", "Ir", "Sc", "Sc", "Sc", "Sc", "Ir", "Ir", "Ir", "Ir", "Ir", "Ir"], "cartesian_positions_angstrom": [[-0.123, 6.327, -16.41], [-4.348, 9.501, -16.423], [-3.789, 3.22, -16.503], [-4.916, 6.272, -16.54], [-0.602, 3.144, -16.515], [-8.11, 6.347, -16.504], [-2.32, 7.786, -16.431], [2.004, 4.736, -16.573], [-6.504, 8.617, -15.214], [2.143, 6.874, -15.134], [-2.226, 10.1, -15.024], [-2.1, 5.594, -14.848], [-3.843, 7.804, -14.034], [-0.532, 7.804, -14.017], [-0.01, 1.677, -14.109], [0.53, 4.638, -14.103], [-4.929, 11.007, -14.056], [-4.345, 4.715, -13.939], [-6.43, 6.282, -14.001], [-2.208, 3.182, -13.966], [-2.35, 10.352, -12.501], [1.847, 6.881, -12.398], [-6.254, 8.692, -12.425], [-2.207, 4.993, -12.096], [-2.189, 7.773, -11.551], [-0.096, 4.556, -9.865], [-4.264, 10.921, -9.879], [-4.288, 4.644, -9.806], [2.258, 3.232, -9.748], [-2.226, 9.362, -9.45], [-2.208, 3.25, -9.153], [-6.454, 7.705, -7.64], [-0.08, 6.031, -7.636], [-8.55, 6.082, -7.602], [-4.322, 6.13, -7.585], [-2.158, 7.639, -7.5], [2.145, 7.484, -7.464], [-4.324, 4.586, -5.405], [-4.324, 10.701, -5.405], [0.0, 4.586, -5.405], [-2.162, 9.172, -5.405], [-6.486, 9.172, -5.405], [-2.162, 3.057, -5.405], [-2.162, 7.643, -3.243], [-6.486, 7.643, -3.243], [-2.162, 1.529, -3.243], [-4.324, 6.115, -3.243], [-8.647, 6.115, -3.243], [0.0, 6.115, -3.243], [-4.324, 4.586, -1.081], [-4.324, 10.701, -1.081], [0.0, 4.586, -1.081], [-2.162, 9.172, -1.081], [-6.486, 9.172, -1.081], [-2.162, 3.057, -1.081], [-2.162, 7.643, 1.081], [-6.486, 7.643, 1.081], [-2.162, 1.529, 1.081], [-4.324, 6.115, 1.081], [-8.647, 6.115, 1.081], [0.0, 6.115, 1.081], [-4.324, 4.586, 3.243], [-4.324, 10.701, 3.243], [0.0, 4.586, 3.243], [-2.162, 9.172, 3.243], [-6.486, 9.172, 3.243], [-2.162, 3.057, 3.243], [-2.162, 7.643, 5.405], [-6.486, 7.643, 5.405], [-2.162, 1.529, 5.405], [-4.324, 6.115, 5.405], [-8.647, 6.115, 5.405], [0.0, 6.115, 5.405], [2.146, 3.074, 7.534], [-4.33, 10.686, 7.536], [-2.153, 3.083, 7.566], [-2.175, 9.136, 7.612], [-4.345, 4.571, 7.585], [0.01, 4.623, 7.575], [-6.505, 7.608, 9.632], [-4.332, 12.217, 9.682], [0.049, 6.188, 9.728], [-2.218, 7.563, 9.769], [-4.402, 5.997, 9.837], [-2.117, 1.61, 9.772], [2.034, 3.133, 11.656], [-2.167, 3.453, 11.69], [-4.336, 10.603, 11.782], [-2.112, 9.084, 11.916], [0.083, 4.835, 11.966], [-4.445, 4.652, 12.104], [-6.606, 7.673, 13.83], [3.801, 6.338, 13.926], [-2.352, 7.258, 14.355], [-1.896, 2.829, 14.401], [1.782, 4.359, 14.649], [-2.484, 9.902, 15.869], [1.839, 6.748, 16.009], [-4.096, 5.193, 16.116], [-4.682, 11.237, 16.105], [-0.361, 8.359, 16.082], [-0.773, 5.28, 16.073], [-5.066, 8.399, 16.173], [0.27, 2.171, 16.291], [-2.522, 3.01, 17.169], [1.65, 4.478, 17.172], [-6.833, 5.942, 17.141], [-2.579, 7.634, 17.15], [-4.629, 6.615, 18.494], [-0.335, 3.512, 18.617], [-0.938, 9.793, 18.532], [3.307, 6.758, 18.62], [0.142, 6.865, 18.528], [-2.331, 5.303, 18.386], [-6.679, 8.232, 18.441], [-4.11, 9.854, 18.659], [-2.538, 7.562, 19.769], [1.902, 4.392, 19.718], [-2.697, 3.05, 19.714], [-6.873, 5.992, 19.752], [-0.426, 8.361, 21.089], [-4.743, 11.453, 21.063], [0.193, 2.176, 21.048], [-4.135, 5.245, 21.019], [-0.942, 5.208, 20.998], [-5.259, 8.233, 21.047], [-2.631, 9.835, 21.074], [1.675, 6.786, 20.977], [-6.856, 5.962, 22.342], [-2.452, 2.913, 22.283], [-2.581, 7.591, 22.377], [1.672, 4.543, 22.268], [-4.688, 6.713, 23.532], [-0.367, 3.653, 23.602], [0.129, 6.807, 23.554], [-4.178, 9.891, 23.585], [-0.965, 9.809, 23.601], [3.365, 6.771, 23.572], [-6.833, 8.285, 23.526], [-2.478, 5.254, 23.513], [1.889, 4.422, 24.827], [-2.644, 7.448, 25.004], [-6.78, 6.042, 24.936], [-2.657, 3.06, 24.877]]}}], "notes_on_the_results": {"notes": ["in its cell the two crystals have mixed, so the interface isn't abrupt: the barrier there is that of the mixed layer found, and not of the contact's own crystal and face, and the interface energy includes the heat of that reaction, as far as this thin cell and short search let it go", "the search could add or remove atoms at the chemical potentials given, as if from a reservoir, and the interface energy includes what that gained; had the two crystals been their only source, with pure elements left over, the same cells would give 1.29 J/m², or less if those elements reacted in turn", "the calculated gap is 0.2 to 0.4 eV narrower than the measured one"]}, "run_times": ["structure search with the learned potential PET-MAD, 2 runs (144 to 206 atoms): 899 to 1,357 s each on 16 vCPUs (AMD EPYC).", "r²SCAN relaxation in our DFT code (144 atoms): 626 s on 16 vCPUs (AMD EPYC).", "r²SCAN single point in our DFT code (144 atoms): 810 s on 60 vCPUs (Intel Xeon)."]}